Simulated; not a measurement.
{"formula": "Ga4SnS7", "space_group": "Pc", "property": "phonon spectrum", "method": {"name": "harmonic phonons by finite displacements in r²SCAN", "program": "The DFT code for the forces and phonopy 4.13 for the interpolation, with our own scripts for the force constants and sums", "known_error": "In our tests of r²SCAN on insulators without moments, the highest optical frequency at Γ, without any longitudinal shift, was typically 1.3% from the measured one (91 crystals) and the entropy at 298 K 1.2% (62), with nine in ten within about 6 and 4%, but one soft polar mode was 30% too low."}, "notes": ["The force constants are from frozen waves at 8 distinct wavevectors, on a superlattice that is at least 12 Å across.", "The LO–TO splitting is from Born charges and ε∞ found by perturbation theory with r²SCAN.", "The optical frequencies at Γ are without the shift of the longitudinal modes.", "The sums over the modes are given whether or not the crystal survives to each temperature, and leave out anharmonicity and thermal expansion.", "An instability between the calculated wavevectors could be missed, as could a weak one to a uniform strain.", "The Debye temperature is that of a Debye spectrum with the same mean frequency, and can lie far from the usual one, which rests on the sound waves.", "The dispersion's lines are in the reciprocal axes of the conventional cell, and run from Γ up to the wave that doubles the primitive cell. A point with * is interpolated, which is least sure for the lowest branches, and can make a real mode imaginary. At ζ = 0 the longitudinal modes have their shift for that direction.", "Wavevectors q are in the reciprocal axes of the conventional cell.", "The values leave out spin–orbit coupling.", "The remaining notes are on the crystal's structure and ground state.", "The gap in r²SCAN is typically 20 to 30% too narrow, by our tests."], "structure": {"cell": {"a": 7.31, "b": 6.42, "c": 12.515, "beta": 106.36}, "sites": [["Ga", "2a", 0, 0.0605, 0], ["Ga", "2a", 0.2491, 0.4251, 0.508], ["Ga", "2a", 0.3703, 0.2469, 0.2424], ["Ga", "2a", 0.5044, 0.0726, 0.0022], ["Sn", "2a", 0.8489, 0.3677, 0.1984], ["S", "2a", 0.0916, 0.0642, 0.1915], ["S", "2a", 0.2163, 0.2435, 0.9294], ["S", "2a", 0.3629, 0.4198, 0.6924], ["S", "2a", 0.4771, 0.2628, 0.4367], ["S", "2a", 0.6029, 0.0608, 0.1935], ["S", "2a", 0.7325, 0.2586, 0.9565], ["S", "2a", 0.9626, 0.2702, 0.4358]], "relaxed_in": "r²SCAN", "starting_structure": "a measured one from the Crystallography Open Database"}, "values": {"has_imaginary_modes": false, "highest_frequency_cm-1": 408, "optical_frequencies_at_gamma_cm-1": [38, 39, 48, 50, 55, 59, 71, 75, 79, 84, 90, 94, 100, 102, 102, 105, 106, 109, 112, 119, 123, 126, 139, 142, 144, 152, 155, 163, 164, 167, 173, 180, 189, 224, 224, 256, 267, 271, 272, 282, 285, 305, 307, 309, 312, 314, 315, 318, 321, 322, 326, 333, 335, 337, 342, 343, 345, 348, 351, 353, 353, 361, 366, 376, 378, 384, 384, 394, 405], "highest_longitudinal_frequency_at_gamma_cm-1": 408, "frequencies_at_zone_boundary_cm-1": {"q = (0, 0, 1/2)": [24, 24, 29, 29, 49, 49, 59, 59, 63, 63, 80, 80, 86, 86, 95, 95, 102, 102, 104, 104, 112, 112, 123, 123, 130, 130, 144, 144, 158, 158, 163, 163, 173, 173, 186, 186, 224, 224, 262, 262, 272, 272, 284, 284, 307, 307, 312, 312, 315, 315, 320, 320, 330, 330, 332, 332, 341, 341, 345, 345, 352, 352, 354, 354, 368, 368, 377, 377, 384, 384, 405, 405], "q = (0, 1/2, 0)": [33, 40, 42, 44, 48, 53, 61, 63, 76, 77, 83, 87, 88, 89, 91, 93, 96, 99, 100, 105, 115, 115, 117, 124, 132, 139, 140, 141, 143, 145, 160, 164, 170, 174, 181, 187, 222, 223, 261, 264, 270, 272, 278, 280, 307, 308, 311, 311, 314, 315, 322, 323, 324, 331, 332, 333, 337, 341, 342, 345, 347, 352, 353, 361, 371, 373, 377, 379, 388, 393, 396, 404], "q = (1/2, 0, 0)": [35, 39, 47, 50, 57, 58, 63, 65, 70, 78, 80, 81, 87, 91, 98, 102, 106, 106, 110, 114, 116, 123, 125, 126, 130, 133, 140, 144, 148, 150, 159, 159, 167, 170, 176, 183, 247, 248, 251, 256, 256, 267, 280, 282, 301, 302, 305, 309, 316, 316, 318, 326, 332, 334, 336, 336, 342, 343, 349, 350, 352, 354, 355, 358, 364, 366, 377, 384, 386, 388, 396, 403], "q = (0, 1/2, 1/2)": [39, 39, 40, 40, 49, 49, 58, 58, 79, 79, 84, 84, 88, 88, 91, 91, 96, 96, 105, 105, 112, 112, 125, 125, 135, 135, 141, 141, 145, 145, 162, 162, 173, 173, 184, 184, 222, 222, 263, 263, 270, 270, 280, 280, 308, 308, 310, 310, 314, 314, 322, 322, 328, 328, 333, 333, 339, 339, 343, 343, 348, 348, 358, 358, 372, 372, 377, 377, 390, 390, 401, 401], "q = (1/2, 1/2, 0)": [39, 42, 46, 50, 62, 62, 70, 71, 80, 82, 84, 85, 86, 91, 95, 96, 100, 101, 112, 114, 115, 122, 126, 129, 138, 139, 139, 150, 151, 153, 154, 158, 167, 170, 172, 176, 246, 247, 251, 252, 264, 267, 272, 274, 303, 305, 307, 307, 314, 319, 321, 321, 324, 328, 331, 334, 342, 344, 350, 350, 356, 356, 359, 362, 365, 371, 382, 382, 384, 387, 395, 398], "q = (1/2, 0, 1/2)": [40, 40, 48, 48, 56, 56, 68, 68, 73, 73, 80, 80, 90, 90, 96, 96, 106, 106, 112, 112, 120, 120, 124, 124, 133, 133, 141, 141, 148, 148, 160, 160, 169, 169, 180, 180, 249, 249, 251, 251, 262, 262, 281, 281, 302, 302, 308, 308, 316, 316, 322, 322, 333, 333, 338, 338, 342, 342, 348, 348, 354, 354, 358, 358, 363, 363, 383, 383, 385, 385, 399, 399], "q = (1/2, 1/2, 1/2)": [41, 41, 48, 48, 61, 61, 71, 71, 78, 78, 83, 83, 89, 89, 97, 97, 100, 100, 113, 113, 122, 122, 126, 126, 138, 138, 145, 145, 153, 153, 156, 156, 168, 168, 174, 174, 247, 247, 250, 250, 265, 265, 273, 273, 304, 304, 307, 307, 317, 317, 320, 320, 327, 327, 332, 332, 344, 344, 348, 348, 357, 357, 362, 362, 368, 368, 382, 382, 386, 386, 397, 397]}, "dispersion_cm-1": {"(ζ, 0, 0)": {"ζ = 0": [0, 0, 0, 38, 40, 50, 50, 59, 66, 71, 75, 81, 84, 90, 94, 100, 102, 103, 106, 106, 109, 111, 119, 123, 126, 139, 142, 144, 152, 155, 163, 164, 168, 173, 180, 189, 224, 236, 256, 267, 272, 272, 283, 285, 305, 307, 310, 312, 315, 317, 319, 322, 326, 333, 335, 337, 338, 342, 345, 345, 351, 353, 353, 359, 366, 366, 378, 383, 384, 387, 396, 405], "ζ = 1/4*": [21, 22, 43, 50, 50, 53, 55, 61, 68, 73, 81, 86, 89, 90, 93, 99, 99, 104, 108, 109, 115, 116, 120, 125, 129, 137, 140, 140, 152, 154, 161, 162, 167, 173, 177, 186, 232, 240, 255, 263, 266, 269, 281, 284, 304, 304, 308, 310, 317, 317, 318, 325, 331, 333, 334, 336, 341, 342, 345, 348, 352, 353, 354, 359, 365, 365, 379, 384, 385, 387, 396, 404], "ζ = 1/2": [35, 39, 47, 50, 57, 58, 63, 65, 70, 78, 80, 81, 87, 91, 98, 102, 106, 106, 110, 114, 116, 123, 125, 126, 130, 133, 140, 144, 148, 150, 159, 159, 167, 170, 176, 183, 247, 248, 251, 256, 256, 267, 280, 282, 301, 302, 305, 309, 316, 316, 318, 326, 332, 334, 336, 336, 342, 343, 349, 350, 352, 354, 355, 358, 364, 366, 377, 384, 386, 388, 396, 403]}, "(0, ζ, 0)": {"ζ = 0": [0, 0, 0, 38, 39, 48, 50, 55, 59, 71, 75, 79, 84, 90, 94, 100, 102, 103, 105, 106, 109, 112, 119, 124, 126, 140, 142, 144, 152, 157, 163, 167, 167, 173, 180, 189, 224, 224, 256, 267, 271, 274, 283, 285, 305, 309, 310, 312, 314, 318, 318, 321, 324, 329, 335, 336, 337, 343, 343, 346, 348, 352, 353, 355, 361, 376, 378, 380, 384, 394, 394, 408], "ζ = 1/4*": [24, 28, 41, 46, 47, 52, 53, 57, 67, 77, 79, 83, 87, 89, 93, 94, 96, 102, 103, 105, 108, 116, 119, 123, 125, 139, 140, 143, 148, 152, 159, 161, 172, 174, 182, 190, 223, 223, 259, 266, 271, 272, 281, 282, 306, 308, 310, 313, 313, 317, 321, 322, 324, 331, 334, 335, 338, 339, 344, 345, 349, 350, 352, 359, 368, 372, 376, 382, 386, 393, 395, 406], "ζ = 1/2": [33, 40, 42, 44, 48, 53, 61, 63, 76, 77, 83, 87, 88, 89, 91, 93, 96, 99, 100, 105, 115, 115, 117, 124, 132, 139, 140, 141, 143, 145, 160, 164, 170, 174, 181, 187, 222, 223, 261, 264, 270, 272, 278, 280, 307, 308, 311, 311, 314, 315, 322, 323, 324, 331, 332, 333, 337, 341, 342, 345, 347, 352, 353, 361, 371, 373, 377, 379, 388, 393, 396, 404]}, "(0, 0, ζ)": {"ζ = 0": [0, 0, 0, 38, 44, 50, 55, 59, 59, 71, 75, 82, 84, 90, 95, 100, 102, 103, 106, 106, 111, 111, 123, 123, 126, 139, 142, 144, 155, 160, 164, 164, 171, 173, 180, 190, 224, 224, 256, 267, 272, 273, 283, 286, 305, 307, 312, 312, 315, 315, 320, 322, 326, 329, 333, 335, 338, 342, 345, 345, 351, 352, 353, 353, 366, 369, 376, 378, 384, 385, 405, 406], "ζ = 1/4*": [13, 15, 29, 34, 42, 50, 55, 60, 60, 70, 77, 81, 84, 90, 95, 98, 102, 103, 104, 106, 111, 112, 123, 124, 126, 136, 143, 144, 156, 160, 163, 164, 172, 173, 182, 189, 224, 224, 258, 266, 272, 273, 283, 285, 306, 307, 312, 312, 315, 315, 320, 321, 328, 329, 333, 333, 339, 342, 345, 345, 351, 352, 353, 354, 366, 369, 376, 378, 384, 385, 405, 406], "ζ = 1/2": [24, 24, 29, 29, 49, 49, 59, 59, 63, 63, 80, 80, 86, 86, 95, 95, 102, 102, 104, 104, 112, 112, 123, 123, 130, 130, 144, 144, 158, 158, 163, 163, 173, 173, 186, 186, 224, 224, 262, 262, 272, 272, 284, 284, 307, 307, 312, 312, 315, 315, 320, 320, 330, 330, 332, 332, 341, 341, 345, 345, 352, 352, 354, 354, 368, 368, 377, 377, 384, 384, 405, 405]}}, "density_of_states": {"bin_width_cm-1": 25, "percent_of_modes": [0, 5, 7, 11, 9, 8, 7, 3, 1, 2, 6, 2, 11, 11, 8, 7, 1]}, "mean_frequency_cm-1": 217, "mean_frequency_by_element_cm-1": {"Ga": 182, "Sn": 84, "S": 256}, "debye_temperature_of_the_mean_frequency_K": 416, "widest_gap_cm-1": 32, "branch_groups": [{"branches": 36, "range_cm-1": [0, 190], "kinetic_energy_percent": {"Ga": 46, "S": 39, "Sn": 15}}, {"branches": 8, "range_cm-1": [222, 286], "kinetic_energy_percent": {"S": 78, "Ga": 16}}, {"branches": 28, "range_cm-1": [301, 408], "kinetic_energy_percent": {"S": 78, "Ga": 22}}], "zero_point_energy_meV_per_atom": 40.3, "vibrational_free_energy_meV_per_atom": {"50 K": 40, "100 K": 36, "200 K": 19, "298 K": -8, "600 K": -131, "1000 K": -352}, "vibrational_entropy_J_per_K_mol_atoms": {"50 K": 3.8, "100 K": 10.4, "200 K": 21.8, "298 K": 30.2, "600 K": 46.7, "1000 K": 59.2}, "isochoric_heat_capacity_J_per_K_mol_atoms": {"50 K": 6.4, "100 K": 12.8, "200 K": 19.8, "298 K": 22.3, "600 K": 24.2, "1000 K": 24.7}, "isochoric_specific_heat_at_298_K_J_per_g_K": 0.43, "mean_on_site_force_constant_N_per_m": {"Ga": 186, "Sn": 76, "S": 146}, "rms_displacement_along_one_axis_at_298_K_Å": {"Ga": 0.107, "Sn": 0.143, "S": 0.119}, "rms_displacement_along_one_axis_at_0_K_Å": {"Ga": 0.045, "Sn": 0.048, "S": 0.055}, "rms_displacement_by_axis_at_298_K_Å": {"Ga": {"a": 0.103, "b": 0.109, "c": 0.108}, "Sn": {"a": 0.13, "b": 0.121, "c": 0.172}, "S": {"a": 0.129, "b": 0.112, "c": 0.115}}}, "ground_state": {"method": "r²SCAN", "program": "dft", "energy_above_hull_meV_per_atom": 0, "magnetic_order": "none"}, "notes_on_the_results": {"notes": ["The zone's boundary is listed only where a wave doubles the cell. The softest mode there has 44% of its kinetic energy on Ga, 35% on S and 21% on Sn, and moves the atoms mostly along a."]}, "run_times": {"this_property": ["r²SCAN single point, 325 runs: from 15 s (24 atoms, 64 k-points) to 56 s (48 atoms, 32 k-points) on 16 vCPUs (AMD EPYC), summing to 3.4 h.", "r²SCAN DFPT permittivity and Born charges with their ground state (24 atoms, 36 k-points, further k-points of its own for the field's response): 62 s on 16 vCPUs (AMD EPYC).", "phonopy, phonon spectrum and thermal properties from given force constants (24 atoms): 6 s on 4 vCPUs (AMD EPYC).", "phonopy, phonon density of states from given force constants (24 atoms): 3 s on 4 vCPUs (AMD EPYC).", "phonopy, phonon dispersion from given force constants (24 atoms): 2 s on 4 vCPUs (AMD EPYC).", "Together these used 55 vCPU-hours."]}}